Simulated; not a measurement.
{"formula": "Ga3AlN4", "space_group": "Cm", "property": "point defect", "of": {"defect": "Si on Ga's site", "site": ["Ga", "2a", 0, 0, 0]}, "method": {"name": "HSE06 supercell at one k-point, with the atoms held where r²SCAN left them after a search in PBEsol, and corrected for its size", "program": "VASP 6.6.1, with our DFT code for the band gap and the permittivities, and pydefect 0.10.1 for the correction", "known_error": "Twenty donors' levels were 0.13 eV from measured ones on average, but the eight deeper than 0.1 eV were 0.3 off and the worst 1.2."}, "notes": ["A DX centre isn't ruled out, since the search has missed that deep state of charge −1 in other such donors. Only the nearest neighbours are listed, so longer bonds may be left out.", "The remaining notes are on the crystal's structure and ground state.", "The gap in r²SCAN is typically 20 to 30% too narrow, by our tests."], "caution": "Some of these results are doubtful; see the notes after them.", "structure": {"cell": {"a": 11.647, "b": 3.164, "c": 5.477, "beta": 118.05}, "sites": [["Ga", "2a", 0, 0, 0], ["Ga", "2a", 0.2487, 0, 0.5817], ["Ga", "2a", 0.498, 0, 0.4964], ["Al", "2a", 0.7482, 0, 0.0808], ["N", "2a", 0.1908, 0, 0.1837], ["N", "2a", 0.4379, 0, 0.7712], ["N", "2a", 0.6879, 0, 0.6937], ["N", "2a", 0.9332, 0, 0.2651]], "relaxed_in": "r²SCAN", "starting_structure": "an ordered model of a disordered alloy, made by putting other elements into a structure from the Materials Project or the Crystallography Open Database and relaxing it with the learned potential PET-OMat"}, "values": {"host_band_gap_eV": 3.73, "stable_charges": [1, 0], "further_charges_may_be_stable": true, "transition_levels": [{"charges": "+1/0", "above_valence_band_eV": 3.69, "below_conduction_band_eV": 0.04, "kind": "shallow donor"}]}, "ground_state": {"method": "r²SCAN", "program": "our DFT code", "energy_above_hull_meV_per_atom": 4, "magnetic_order": "none"}, "notes_on_the_results": {"notes": ["Charges from +1 to −1 were calculated, in a supercell of 72 atoms whose images lie 9.5 Å apart. There, at one mean-value k-point, away from Γ, VASP relaxed ten defect structures with PBEsol, and then, with r²SCAN, the best at each charge that the defect held. A relaxation stops, often at its first step in the second functional, once it is predicted to gain under 4 meV more in the first or 8 meV in the second, and that gain is counted. One that runs out of steps may have up to 50 meV left. The size correction (after Kumagai and Oba) uses a static permittivity of 9.0 to 10.1 by axis. Of three sites it is on the one that is lowest at a charge of +1, by 0.00 and 0.12 eV in PBEsol. Its other charges were started only there, and on another site its levels may differ.", "VASP then ran HSE06 on two of the defect's structures and on the perfect cell, with the atoms held. Those are the states that were stable in r²SCAN or might become so, and the hybrid hasn't tested any other charge. The valence-band top is the perfect cell's highest level, moved by r²SCAN's step from its k-point to the true top, and the gap of 3.7 eV is HSE06's by our DFT code.", "As the Fermi level rises through the gap, the defect's charge goes from +1 to 0. (+1/0) is shallow: no deeper state of its electron was found, and a hydrogen-like model with a calculated band mass of 0.22 free-electron masses binds it by roughly 0.035 eV. No negative state was found to be stable in the gap.", "Counting from the valence-band top, the study from r²SCAN's energies, in the same gap, has (+1/0) shallow, about 0.035 eV from the conduction-band bottom by a hydrogen-like model.", "At a charge of +1, it has 4 N at 1.77 Å, where Ga had 4 N at 1.93 to 1.96 Å.", "In HSE06 some of the charge is in a band at a charge of 0, so that state is left out.", "These further numbers aren't settled. A state at a charge of 0 isn't counted, since some of the charge is in a band. If it is counted, then by HSE06's own states, at +1 and 0, (+1/0) lies 0.55 eV inside the conduction band. The energy of so spread an electron depends on the cell. At its one k-point, the perfect crystal's lowest empty level lies 0.99 eV above the conduction-band bottom, and the electron gains up to 0.16 eV by exchange with itself.", "A shallow level's depth isn't the hybrid's own, since the model takes its mass and permittivity from the study in r²SCAN. HSE06 often makes so wide a gap too narrow, by a few tenths of an eV or, in the widest, by over 2 eV, so levels may lie further from one edge or both than is given, and one just inside the true gap may be missed.", "Another form of this crystal is 1 meV per atom lower, so this one may be unstable to a distortion that this supercell can't hold."]}, "run_times": {"this_property": ["Our DFT code, r²SCAN single point (8 atoms, 120 k-points): 7 s on 4 vCPUs (AMD EPYC).", "Our DFT code, HSE06 single point (8 atoms, 135 k-points): 28 s on 16 vCPUs (AMD EPYC).", "Our DFT code, r²SCAN single point with band energies (8 atoms, 243 k-points, bands at 4 k-points): 7 s on 4 vCPUs (AMD EPYC).", "Our DFT code, r²SCAN DFPT Γ-point phonons, permittivity and Born charges with their ground state (8 atoms, 200 k-points, further k-points of its own for the field's response): 19 s on 16 vCPUs (AMD EPYC).", "pydefect, finite-size charge corrections, 10 runs: 2 to 3 s each on 4 vCPUs, summing to 23 s.", "Its runs, timed or not, include those on the perfect crystal, and the semilocal search for the defect's structures."]}}